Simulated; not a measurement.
{"material": "amorphous SiO₂/largely crystalline HfO₂ with an oxide layer of 75% Ge and 25% Sr", "family": "dipole layers between amorphous silica and largely crystalline hafnia", "design": {"dopant": "Ge", "codopant": "Sr", "share": 25}, "added_cations_1e14_per_cm2": {"Ge": 5.44, "Sr": 1.81}, "method": "Learned potentials made this structure. NEP89 quenched the two films, and PET-MAD relaxed them, and then, with every mass set to 25 u, melted the middle of the stack at 5000 K, held it at 3200 K for 4.5 ps, cooled it to 1400 K in 9 ps and then to 100 K, and relaxed it. r²SCAN at 500 eV (PAW, Γ point, dipole correction) then relaxed it for up to 12 steps, towards 0.12 eV/Å. Atoms tagged 0 stayed where the potentials put them, and those tagged 2 moved as one body. The undoped stacks' and crystalline oxides' values were calculated beforehand in the DFT code, with the same PAW files. A threshold shift is the vacuum step of a blank, which is the same stack with a layer of HfO₂, less this stack's.", "check_against_measurements": "This method missed its check: for six elements, differences between mean shifts were 0.32 V off, where 0.25 was allowed and predicting no change gives 0.44. That supports a large change's direction, and not its size. The other quantities are unchecked. No measured shift was compared for Ge. Measured with Sr alone, in other stacks: the most negative of five caps of unknown dose (Kirsch et al., Applied Physics Letters, 2008), whose shifts were 0.25 to 0.6 V in size (Sivasubramani et al., VLSI Symposium 2007).", "limits": "There is no silicon channel, gate metal or fixed charge, and the layer was put at the interface by hand. The potentials have no explicit long-range electrostatics. PET-MAD's energies favour large dipoles more than r²SCAN's do, so it probably exaggerates differences between layers. The slab's free faces can set its gap. The melt's height is fixed by an assumed volume for each oxide, which the added thickness mostly repeats.", "note": "This is one small glass. Its step scatters from glass to glass by 0.6 to 1.2 V, depending on the layer, so only the mean of many is a prediction. A state's shares are as the DFT code divides it among the atoms, and another division would give other shares.", "zero_of_the_shifts": "The blank only adds HfO₂ to HfO₂, which should shift nothing, yet its vacuum step lies 0.26 ± 0.05 V from that of the stack with no layer, for an unknown cause. So the zero of these shifts is unsure by about that much, and those from the blank were mostly more negative than the measured ones.", "threshold_shift_of_all_cells_V": {"mean": -0.5, "standard_error": 0.07, "cells": 128, "mean_from_the_stack_with_no_layer": -0.235}, "r2SCAN": {"vacuum_step_hafnia_less_silica_eV": -0.663, "slab_gap_eV": 3.355, "highest_filled_state_shares": {"O": 0.94, "Si": 0.0, "Hf": 0.04, "Sr": 0.02, "Ge": 0.0}, "lowest_empty_state_shares": {"O": 0.61, "Si": 0.06, "Hf": 0.04, "Sr": 0.04, "Ge": 0.26}, "threshold_shift_V": -0.566, "largest_force_left_eV_per_angstrom": 0.054, "dopants": {"Ge": {"effective_coordination_number": 4.07, "oxygen_bond_angstrom": 1.777, "share_of_its_oxygens_on_Si": 0.37, "share_of_its_oxygens_on_Hf": 0.32}, "Sr": {"effective_coordination_number": 4.84, "oxygen_bond_angstrom": 2.517, "share_of_its_oxygens_on_Si": 0.44, "share_of_its_oxygens_on_Hf": 0.67}}, "Si_O_Si_bridges": 44, "oxygens_on_one_Si": 8, "O_O_bonds": 0}, "structure_from_the_learned_potentials": {"cell_angstrom": [10.5, 10.5, 29.0], "elements": "O Si O O Si Si O O O O O Si O Si O Si O O Si O O O O Si Si O Si O Si O Si O O O Si Si O O Si O O O Si O Si O Si Si Si O O O Si Si O O O Si O O O O O O O Si O O O O O O O O O Hf Hf O O O O O O O O Hf O O O O O O O Hf O O O O O O Hf Hf O O O O Hf O Hf Hf O O O Hf Hf O O O O Hf O O O Hf O Hf O O O Hf Hf Hf O Hf O Hf O Hf Hf Hf Hf O O Hf O Sr O O O O Ge O Ge Sr O O Ge O O O O O O Ge Ge Ge", "tags": "1000001100100110001011011011110010101011100100010011000011100010000010102122111222221221122212122111122111111221111212211121222222222211112211111111111111111111111111", "positions_angstrom": [[8.417, 9.474, 9.554], [5.124, 1.172, 6.158], [5.323, 3.706, 8.496], [8.865, 1.651, 5.861], [7.66, 2.62, 6.38], [10.136, 1.412, 6.831], [0.104, 2.07, 13.506], [3.77, 0.437, 10.257], [8.237, 4.099, 6.128], [4.528, 6.225, 8.502], [0.248, 8.432, 12.382], [8.641, 9.618, 7.988], [7.549, 8.554, 5.136], [6.048, 5.392, 15.296], [4.992, 4.145, 15.111], [0.167, 6.698, 8.522], [8.772, 8.165, 7.286], [3.753, 8.69, 8.963], [2.868, 9.962, 9.338], [9.89, 0.076, 7.71], [10.363, 1.87, 10.734], [4.767, 0.598, 12.616], [0.75, 8.021, 7.726], [9.297, 7.665, 12.558], [1.566, 9.268, 11.888], [2.434, 0.303, 8.022], [7.241, 8.777, 10.422], [8.082, 8.056, 11.573], [2.232, 3.933, 10.716], [3.58, 4.471, 10.065], [5.025, 7.752, 8.547], [9.002, 6.321, 5.318], [5.946, 1.853, 10.273], [10.246, 2.674, 7.86], [0.844, 1.79, 12.075], [6.013, 2.256, 8.693], [1.4, 0.309, 12.255], [3.163, 4.462, 7.099], [10.476, 2.953, 9.48], [1.363, 5.168, 11.331], [6.224, 9.904, 10.924], [3.552, 1.296, 5.778], [1.809, 5.321, 6.796], [2.966, 8.742, 12.631], [9.44, 5.14, 6.346], [1.423, 5.681, 8.35], [2.34, 0.419, 6.412], [10.323, 5.526, 10.994], [8.935, 7.883, 5.678], [7.305, 10.165, 7.264], [1.694, 9.298, 10.262], [2.136, 2.79, 11.878], [4.047, 4.688, 8.491], [1.264, 8.144, 6.177], [5.156, 1.198, 7.796], [0.493, 4.634, 6.076], [6.293, 7.786, 9.569], [5.18, 0.615, 11.019], [1.555, 3.239, 9.423], [9.471, 5.82, 7.824], [0.996, 1.225, 6.006], [10.416, 8.448, 5.273], [9.587, 6.054, 12.335], [2.024, 6.709, 5.93], [6.22, 2.295, 5.668], [6.49, 9.203, 6.215], [7.465, 2.416, 7.984], [5.609, 8.139, 7.071], [10.288, 6.876, 10.057], [2.268, 9.375, 5.89], [9.708, 4.269, 10.134], [5.518, 10.246, 5.481], [4.235, 5.124, 23.814], [10.223, 8.579, 16.59], [6.72, 10.373, 22.046], [8.195, 3.374, 23.433], [9.2, 6.847, 19.809], [5.329, 8.603, 20.192], [2.813, 5.216, 19.823], [1.47, 3.37, 22.047], [4.237, 8.622, 23.81], [6.717, 3.375, 22.05], [9.442, 3.382, 21.846], [4.238, 1.623, 23.811], [5.333, 6.904, 18.276], [5.605, 5.124, 22.34], [4.195, 10.376, 21.853], [5.248, 6.828, 15.339], [8.028, 5.177, 20.083], [1.47, 6.87, 22.049], [1.795, 1.618, 23.861], [9.49, 1.626, 23.799], [7.621, 3.376, 18.428], [0.356, 5.121, 22.332], [8.076, 10.233, 17.845], [7.049, 8.625, 23.862], [1.794, 5.118, 23.862], [0.062, 1.731, 20.19], [0.042, 6.828, 18.344], [5.458, 10.296, 18.282], [1.151, 1.864, 18.36], [0.359, 8.62, 22.33], [4.191, 6.876, 21.855], [5.299, 5.004, 20.128], [8.032, 8.692, 19.937], [8.069, 1.453, 19.865], [6.627, 1.586, 18.423], [2.477, 3.422, 18.14], [6.605, 8.544, 18.508], [0.36, 1.62, 22.329], [7.05, 1.623, 23.86], [7.294, 8.572, 16.049], [2.758, 8.758, 19.806], [9.278, 10.366, 19.762], [3.848, 3.392, 19.678], [1.795, 8.622, 23.861], [3.592, 1.838, 15.771], [6.719, 6.873, 22.051], [1.472, 10.371, 22.044], [1.323, 5.15, 18.268], [1.154, 5.46, 16.321], [5.088, 3.308, 17.969], [9.488, 5.126, 23.806], [9.144, 3.409, 19.798], [9.49, 8.622, 23.802], [8.196, 6.872, 23.434], [4.19, 3.379, 21.856], [9.442, 6.874, 21.845], [7.048, 5.123, 23.864], [2.94, 3.369, 23.44], [8.196, 10.372, 23.431], [5.607, 1.623, 22.339], [9.446, 10.374, 21.845], [2.942, 10.37, 23.437], [0.086, 8.596, 20.178], [6.65, 5.177, 18.569], [5.326, 1.698, 20.102], [3.868, 6.949, 19.67], [2.942, 6.87, 23.44], [5.608, 8.624, 22.339], [3.99, 10.376, 19.694], [10.412, 3.518, 18.256], [0.058, 5.12, 20.221], [1.166, 8.597, 18.396], [7.868, 6.861, 18.209], [2.842, 6.962, 15.58], [8.681, 7.936, 14.036], [9.16, 0.318, 15.136], [6.969, 5.04, 16.543], [0.798, 1.842, 16.383], [8.824, 9.576, 16.321], [2.564, 7.049, 17.985], [6.832, 7.714, 14.488], [9.354, 6.215, 16.086], [5.871, 8.589, 13.303], [7.129, 5.925, 14.161], [5.019, 2.751, 16.217], [6.402, 1.744, 16.374], [2.792, 1.503, 19.683], [1.585, 10.379, 14.854], [4.066, 9.565, 15.106], [0.248, 10.457, 18.4], [2.691, 10.137, 17.548], [2.959, 0.213, 15.919], [4.4, 9.546, 13.382], [0.252, 1.062, 14.962]]}, "structure_after_r2SCAN": {"cell_angstrom": [10.5, 10.5, 29.0], "elements": "O Si O O Si Si O O O O O Si O Si O Si O O Si O O O O Si Si O Si O Si O Si O O O Si Si O O Si O O O Si O Si O Si Si Si O O O Si Si O O O Si O O O O O O O Si O O O O O O O O O Hf Hf O O O O O O O O Hf O O O O O O O Hf O O O O O O Hf Hf O O O O Hf O Hf Hf O O O Hf Hf O O O O Hf O O O Hf O Hf O O O Hf Hf Hf O Hf O Hf O Hf Hf Hf Hf O O Hf O Sr O O O O Ge O Ge Sr O O Ge O O O O O O Ge Ge Ge", "tags": "1000001100100110001011011011110010101011100100010011000011100010000010102122111222221221122212122111122111111221111212211121222222222211112211111111111111111111111111", "positions_angstrom": [[8.399, 9.498, 9.552], [5.124, 1.172, 6.158], [5.323, 3.706, 8.496], [8.865, 1.651, 5.861], [7.66, 2.62, 6.38], [10.136, 1.412, 6.831], [-0.054, 2.162, 13.393], [3.749, 0.456, 10.237], [8.237, 4.099, 6.128], [4.528, 6.225, 8.502], [0.164, 8.491, 12.37], [8.641, 9.618, 7.988], [7.549, 8.554, 5.136], [5.793, 5.573, 15.166], [4.697, 4.362, 14.985], [0.167, 6.698, 8.522], [8.772, 8.165, 7.286], [3.753, 8.69, 8.963], [2.858, 9.958, 9.339], [9.89, 0.076, 7.71], [10.32, 1.878, 10.667], [4.702, 0.703, 12.585], [0.75, 8.021, 7.726], [9.221, 7.709, 12.561], [1.481, 9.322, 11.872], [2.434, 0.303, 8.022], [7.206, 8.815, 10.411], [8.018, 8.067, 11.556], [2.206, 3.975, 10.715], [3.569, 4.479, 10.063], [5.025, 7.752, 8.547], [9.002, 6.321, 5.318], [5.934, 1.887, 10.271], [10.246, 2.674, 7.86], [0.765, 1.838, 12.03], [6.013, 2.256, 8.693], [1.33, 0.366, 12.22], [3.163, 4.462, 7.099], [10.454, 2.99, 9.466], [1.352, 5.227, 11.325], [6.188, 9.949, 10.884], [3.552, 1.296, 5.778], [1.809, 5.321, 6.796], [2.865, 8.818, 12.64], [9.44, 5.14, 6.346], [1.423, 5.681, 8.35], [2.34, 0.419, 6.412], [10.302, 5.57, 11.004], [8.935, 7.883, 5.678], [7.305, 10.165, 7.264], [1.663, 9.32, 10.249], [2.067, 2.832, 11.864], [4.047, 4.688, 8.491], [1.264, 8.144, 6.177], [5.156, 1.198, 7.796], [0.493, 4.634, 6.076], [6.285, 7.8, 9.561], [5.151, 0.658, 11.009], [1.529, 3.291, 9.416], [9.471, 5.82, 7.824], [0.996, 1.225, 6.006], [10.416, 8.448, 5.273], [9.561, 6.105, 12.339], [2.024, 6.709, 5.93], [6.22, 2.295, 5.668], [6.49, 9.203, 6.215], [7.465, 2.416, 7.984], [5.609, 8.139, 7.071], [10.274, 6.904, 10.046], [2.268, 9.375, 5.89], [9.703, 4.306, 10.143], [5.518, 10.246, 5.481], [3.863, 5.39, 23.703], [9.939, 8.821, 16.527], [6.347, 10.638, 21.936], [7.822, 3.639, 23.322], [8.849, 7.108, 19.699], [4.98, 8.855, 20.076], [2.473, 5.474, 19.734], [1.097, 3.635, 21.937], [3.865, 8.887, 23.7], [6.344, 3.64, 21.94], [9.07, 3.647, 21.735], [3.865, 1.888, 23.7], [4.991, 7.16, 18.157], [5.232, 5.39, 22.23], [3.822, 10.641, 21.743], [5.037, 7.028, 15.212], [7.676, 5.444, 19.975], [1.097, 7.135, 21.939], [1.423, 1.883, 23.75], [9.117, 1.891, 23.689], [7.268, 3.629, 18.35], [-0.016, 5.386, 22.222], [7.772, 10.461, 17.722], [6.677, 8.89, 23.751], [1.422, 5.383, 23.752], [-0.294, 2.0, 20.074], [-0.292, 7.064, 18.246], [5.138, 10.548, 18.18], [0.806, 2.135, 18.259], [-0.013, 8.885, 22.22], [3.819, 7.141, 21.744], [4.951, 5.26, 20.011], [7.683, 8.956, 19.832], [7.722, 1.686, 19.75], [6.286, 1.841, 18.329], [2.138, 3.678, 18.052], [6.268, 8.798, 18.408], [-0.013, 1.885, 22.219], [6.678, 1.888, 23.75], [7.047, 8.787, 15.904], [2.412, 9.004, 19.724], [8.95, 10.618, 19.648], [3.511, 3.642, 19.572], [1.423, 8.887, 23.75], [3.289, 2.05, 15.676], [6.346, 7.138, 21.94], [1.1, 10.636, 21.934], [1.001, 5.408, 18.202], [0.874, 5.686, 16.238], [4.736, 3.567, 17.834], [9.116, 5.391, 23.696], [8.794, 3.67, 19.69], [9.117, 8.887, 23.691], [7.823, 7.137, 23.324], [3.817, 3.644, 21.745], [9.07, 7.14, 21.735], [6.675, 5.388, 23.753], [2.568, 3.634, 23.329], [7.823, 10.637, 23.32], [5.234, 1.888, 22.229], [9.073, 10.639, 21.735], [2.57, 10.635, 23.326], [-0.267, 8.85, 20.058], [6.311, 5.44, 18.463], [4.972, 1.97, 19.985], [3.533, 7.207, 19.567], [2.569, 7.135, 23.329], [5.235, 8.889, 22.228], [3.635, 10.619, 19.573], [10.06, 3.79, 18.139], [-0.296, 5.374, 20.114], [0.833, 8.84, 18.289], [7.53, 7.118, 18.094], [2.609, 7.095, 15.496], [8.556, 7.991, 14.011], [8.904, 0.496, 15.003], [6.677, 5.243, 16.443], [0.468, 2.089, 16.28], [8.539, 9.798, 16.228], [2.242, 7.298, 17.888], [6.656, 7.846, 14.397], [9.087, 6.369, 16.036], [5.736, 8.738, 13.209], [6.895, 6.062, 14.033], [4.714, 2.978, 16.1], [6.099, 1.98, 16.272], [2.446, 1.749, 19.568], [1.345, 10.536, 14.837], [3.883, 9.766, 15.077], [-0.051, 10.714, 18.304], [2.432, 10.351, 17.485], [2.738, 0.399, 15.858], [4.27, 9.678, 13.372], [0.01, 1.217, 14.891]]}, "run_times": ["melt and quench of 2 cells with the learned potential PET-MAD, 64 runs (166 atoms): 2,012 to 7,295 s each on 4 vCPUs (AMD EPYC, Intel Xeon).", "r²SCAN relaxation, 128 runs (166 atoms): 103 to 1,021 s each on 16 vCPUs (AMD EPYC, Intel Xeon).", "HSE06 single point, 4 runs (166 atoms): 735 to 802 s each on 16 vCPUs (AMD EPYC, Intel Xeon)."]}